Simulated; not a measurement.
{"formula": "MgFeSn2", "space_group": "Cmcm", "property": "Bader charges", "method": {"name": "r²SCAN, with Bader's analysis of the density", "program": "our DFT code", "known_error": "In our tests on over 100 crystals, our DFT code's and VASP's mean charges of an element differed by 0.01 e in the median, and by about 0.3 e at most, in perchlorates, where our DFT code's match a calculation with all the electrons."}, "notes": ["A Bader charge is not an oxidation state: in a salt it's usually smaller, and in an alloy it also counts how the atoms share the space.", "Our own script averages the atoms' charges, and gives any maximum of the density on a bond between two like atoms of a non-metal or metalloid to those atoms.", "Electrons between the atoms, as in an electride, count as an atom's unless the density has a maximum there.", "The values leave out spin–orbit coupling.", "The remaining notes are on the crystal's structure and ground state.", "r²SCAN puts the magnetic metals Cr, Fe and Co too low in energy beside many of their compounds, so one that has been made can seem unstable, most of all where that element is among its competing phases. r²SCAN puts grey tin, the reference for Sn, about 0.1 eV per atom too far below white tin, the metal (against the real difference in Mehl et al., arXiv:2010.07168). So a metal's formation energy can be about 0.1 eV too high for each Sn atom, as our fit to measured intermetallics also finds, with a wide scatter. That changes its energy above the hull only where elemental Sn is a competing phase.", "r²SCAN can give a metal moments that are too large, or that the real one lacks, and can choose the wrong order."], "values": {"mean_charges_e": {"Mg": 1.53, "Fe": -0.63, "Sn": -0.45}, "mean_basin_volumes_Å3": {"Mg": 7.3, "Fe": 19.1, "Sn": 27.0}}, "structure": {"cell": {"a": 3.813, "b": 10.304, "c": 8.178}, "sites": [["Mg", "4c", 0, 0.0615, 0.25], ["Fe", "4c", 0, 0.7782, 0.25], ["Sn", "8f", 0, 0.3589, 0.0433]], "relaxed_in": "r²SCAN", "starting_structure": "a calculated one from the Alexandria database"}, "ground_state": {"method": "r²SCAN", "program": "our DFT code", "energy_above_hull_meV_per_atom": 205, "magnetic_order": "antiferromagnetic"}, "run_times": {"this_property": ["Our DFT code, r²SCAN single point with Bader charges (8 atoms, 600 k-points, spin-polarised): 63 s on 16 vCPUs (Intel Xeon)."]}}